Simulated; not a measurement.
{"material": "amorphous SiO₂/largely crystalline HfO₂ with an oxide layer of 50% P and 50% U", "family": "dipole layers between amorphous silica and largely crystalline hafnia", "design": {"dopant": "U", "codopant": "P", "share": 50}, "added_cations_1e14_per_cm2": {"P": 3.63, "U": 3.63}, "method": "Learned potentials made this structure. NEP89 quenched the two films, and PET-MAD relaxed them, and then, with every mass set to 25 u, melted the middle of the stack at 5000 K, held it at 3200 K for 4.5 ps, cooled it to 1400 K in 9 ps and then to 100 K, and relaxed it. r²SCAN at 500 eV (PAW, Γ point, dipole correction) then relaxed it for up to 12 steps, towards 0.12 eV/Å. Atoms tagged 0 stayed where the potentials put them, and those tagged 2 moved as one body. The undoped stacks' and crystalline oxides' values were calculated beforehand in the DFT code, with the same PAW files. A threshold shift is the vacuum step of a blank, which is the same stack with a layer of HfO₂, less this stack's. In trials with P alone, no chain of bonds joined the silica to the hafnia in 3 of 16 cells. The shift of such a cell is that of two separate faces with the oxide between them, and not of a bonded gate stack.", "check_against_measurements": "This method missed its check: for six elements, differences between mean shifts were 0.32 V off, where 0.25 was allowed and predicting no change gives 0.44. That supports a large change's direction, and not its size. The other quantities are unchecked. No measured shift was compared for P. No measured shift was compared for U.", "limits": "There is no silicon channel, gate metal or fixed charge, and the layer was put at the interface by hand. The potentials have no explicit long-range electrostatics. PET-MAD's energies favour large dipoles more than r²SCAN's do, so it probably exaggerates differences between layers. The slab's free faces can set its gap. The melt's height is fixed by an assumed volume for each oxide, which the added thickness mostly repeats.", "note": "This is one small glass. Its step scatters from glass to glass by 0.6 to 1.2 V, depending on the layer, so only the mean of many is a prediction. A state's shares are as the DFT code divides it among the atoms, and another division would give other shares.", "zero_of_the_shifts": "The blank only adds HfO₂ to HfO₂, which should shift nothing, yet its vacuum step lies 0.26 ± 0.05 V from that of the stack with no layer, for an unknown cause. So the zero of these shifts is unsure by about that much, and those from the blank were mostly more negative than the measured ones.", "threshold_shift_of_all_cells_V": {"mean": -0.467, "standard_error": 0.073, "cells": 119, "mean_from_the_stack_with_no_layer": -0.19}, "r2SCAN": {"vacuum_step_hafnia_less_silica_eV": -0.414, "slab_gap_eV": 1.204, "highest_filled_state_shares": {"O": 0.95, "Si": 0.0, "Hf": 0.05, "P": 0.0, "U": 0.0}, "lowest_empty_state_shares": {"O": 0.08, "Si": 0.0, "Hf": 0.0, "P": 0.0, "U": 0.91}, "threshold_shift_V": -0.968, "largest_force_left_eV_per_angstrom": 0.278, "dopants": {"P": {"effective_coordination_number": 3.92, "oxygen_bond_angstrom": 1.539, "share_of_its_oxygens_on_Si": 0.07, "share_of_its_oxygens_on_Hf": 0.6}, "U": {"effective_coordination_number": 3.01, "oxygen_bond_angstrom": 1.888, "share_of_its_oxygens_on_Si": 0.17, "share_of_its_oxygens_on_Hf": 0.17}}, "Si_O_Si_bridges": 46, "oxygens_on_one_Si": 4, "O_O_bonds": 0}, "structure_from_the_learned_potentials": {"cell_angstrom": [10.5, 10.5, 30.0], "elements": "O O O O O O O O Si O Si O O O Si O Si O O Si O Si O O Si Si Si O O O Si O O O Si O Si O O O Si O O O O O O O O Si Si Si Si O Si O O O O Si O O Si O Si O Si O O O Si Si Hf O O Hf Hf O O O O Hf O O O O O Hf O Hf O O O O Hf O O Hf O Hf O Hf O O O O O O Hf O O O O Hf Hf Hf O Hf O O Hf O O O Hf O Hf O O O Hf Hf O O Hf O Hf O O O Hf O Hf O P U O U O O O O O O O O U O O P O P O O O O O P O U O O O O", "tags": "001010101101101100101000000111100101010101101000101000101111001110101011212122221212212111121121211212122211222212112122112122122122112111121211111111111111111111111111111111", "positions_angstrom": [[5.346, 7.885, 5.342], [6.791, 5.822, 5.743], [8.384, 9.752, 10.053], [0.037, 2.566, 6.558], [6.004, 6.09, 11.705], [3.437, 4.273, 7.977], [8.462, 5.304, 12.515], [1.665, 0.792, 5.59], [3.499, 8.776, 10.943], [6.842, 1.489, 10.038], [1.586, 2.216, 6.352], [7.52, 4.982, 9.953], [9.401, 9.549, 12.646], [2.336, 8.826, 7.088], [8.064, 0.687, 9.347], [1.7, 3.509, 9.731], [7.77, 0.373, 6.191], [4.191, 5.452, 5.718], [6.46, 3.582, 11.757], [1.474, 7.513, 7.565], [5.284, 1.315, 12.039], [8.383, 5.905, 6.012], [7.542, 0.557, 7.786], [5.347, 9.317, 7.538], [9.937, 8.491, 5.802], [5.214, 8.133, 8.653], [2.143, 9.734, 5.727], [1.053, 5.682, 11.244], [4.768, 8.382, 11.883], [3.825, 8.242, 9.455], [9.62, 1.971, 11.48], [5.153, 6.782, 7.738], [8.458, 3.424, 7.877], [2.743, 1.642, 12.479], [2.932, 2.97, 8.792], [3.392, 10.365, 10.811], [5.375, 6.476, 6.14], [7.51, 8.167, 11.973], [8.534, 5.994, 7.637], [2.1, 8.138, 11.449], [9.028, 3.075, 6.379], [3.621, 10.144, 18.968], [10.046, 4.898, 9.28], [8.937, 9.77, 5.892], [9.996, 7.821, 10.785], [9.098, 7.178, 5.265], [3.725, 9.862, 5.286], [1.899, 6.135, 6.785], [9.425, 1.513, 9.921], [8.52, 4.809, 8.747], [6.119, 7.647, 11.363], [2.922, 4.879, 6.546], [5.168, 9.394, 5.91], [10.449, 7.977, 7.256], [8.83, 8.805, 11.298], [0.84, 8.941, 5.023], [6.342, 7.978, 9.771], [10.224, 3.478, 11.485], [1.387, 3.075, 14.169], [1.464, 1.671, 13.461], [6.382, 10.398, 5.477], [2.355, 1.893, 7.738], [0.998, 7.228, 10.674], [3.861, 2.278, 9.958], [6.661, 2.022, 11.562], [8.192, 1.866, 5.682], [3.823, 1.328, 11.308], [2.261, 3.598, 5.754], [1.463, 7.172, 9.133], [8.988, 4.465, 5.527], [0.547, 4.38, 10.394], [7.212, 5.002, 11.578], [3.785, 2.546, 24.552], [6.362, 6.8, 19.291], [2.496, 4.299, 24.922], [4.931, 6.441, 20.838], [1.12, 4.298, 23.452], [10.497, 9.548, 23.156], [7.777, 6.041, 22.961], [7.772, 9.543, 22.961], [7.872, 3.321, 16.957], [3.782, 9.546, 24.553], [8.846, 7.696, 20.689], [5.25, 6.047, 23.154], [4.936, 7.796, 24.973], [6.339, 4.787, 21.193], [2.524, 9.546, 22.969], [5.523, 3.996, 18.67], [1.225, 0.444, 14.639], [1.278, 4.764, 19.174], [10.277, 5.75, 20.017], [7.742, 7.795, 24.914], [6.642, 0.753, 21.376], [9.144, 2.358, 18.901], [1.119, 7.799, 23.454], [6.339, 7.825, 21.453], [2.491, 0.796, 24.924], [2.621, 9.57, 20.878], [1.168, 8.071, 21.334], [3.787, 6.046, 24.55], [7.919, 4.612, 18.974], [6.371, 4.298, 23.447], [9.014, 9.37, 18.528], [10.182, 7.799, 24.977], [4.938, 4.297, 24.975], [2.494, 7.799, 24.925], [7.07, 0.055, 14.417], [1.857, 4.243, 21.064], [9.03, 9.546, 24.545], [2.527, 6.05, 22.969], [10.5, 2.549, 23.156], [5.246, 9.549, 23.157], [1.285, 2.514, 19.285], [9.032, 2.548, 24.546], [5.251, 0.765, 19.695], [3.012, 8.442, 18.134], [4.933, 0.798, 24.977], [2.657, 2.392, 20.814], [7.74, 0.799, 24.91], [10.18, 0.797, 24.974], [0.21, 0.846, 19.199], [10.162, 4.297, 17.773], [7.743, 4.3, 24.923], [3.917, 0.682, 21.253], [6.363, 0.798, 23.445], [7.774, 2.555, 22.962], [7.698, 9.387, 20.755], [0.003, 6.049, 23.161], [10.185, 4.296, 24.976], [1.31, 0.765, 21.129], [1.117, 0.798, 23.452], [9.032, 6.045, 24.548], [9.156, 0.508, 20.589], [2.333, 4.187, 17.398], [6.366, 7.798, 23.444], [3.692, 7.932, 20.248], [0.101, 7.71, 19.638], [4.121, 2.604, 19.467], [1.231, 9.453, 19.171], [2.525, 2.544, 22.97], [8.271, 5.634, 20.834], [5.248, 2.549, 23.156], [8.08, 2.24, 20.814], [9.025, 3.923, 21.31], [8.817, 3.68, 18.087], [2.996, 3.956, 15.673], [4.181, 5.23, 19.471], [10.243, 5.212, 13.972], [8.17, 1.68, 12.234], [8.836, 1.24, 15.741], [9.07, 8.964, 15.98], [6.016, 0.809, 17.298], [1.768, 6.811, 18.625], [0.752, 0.772, 17.13], [2.404, 9.527, 16.443], [7.24, 7.924, 17.218], [8.994, 0.03, 14.372], [1.542, 5.386, 15.124], [9.623, 7.177, 17.688], [6.086, 6.991, 17.795], [0.143, 1.264, 12.545], [8.778, 8.378, 17.359], [6.581, 2.411, 19.483], [4.792, 7.765, 17.497], [9.408, 3.773, 14.595], [0.048, 6.927, 13.562], [4.97, 3.286, 16.861], [1.89, 0.452, 16.161], [6.386, 9.662, 19.397], [6.409, 1.891, 15.906], [2.966, 1.508, 16.039], [4.033, 3.886, 14.222], [6.015, 5.627, 17.168], [6.648, 2.836, 14.439]]}, "structure_after_r2SCAN": {"cell_angstrom": [10.5, 10.5, 30.0], "elements": "O O O O O O O O Si O Si O O O Si O Si O O Si O Si O O Si Si Si O O O Si O O O Si O Si O O O Si O O O O O O O O Si Si Si Si O Si O O O O Si O O Si O Si O Si O O O Si Si Hf O O Hf Hf O O O O Hf O O O O O Hf O Hf O O O O Hf O O Hf O Hf O Hf O O O O O O Hf O O O O Hf Hf Hf O Hf O O Hf O O O Hf O Hf O O O Hf Hf O O Hf O Hf O O O Hf O Hf O P U O U O O O O O O O O U O O P O P O O O O O P O U O O O O", "tags": "001010101101101100101000000111100101010101101000101000101111001110101011212122221212212111121121211212122211222212112122112122122122112111121211111111111111111111111111111111", "positions_angstrom": [[5.346, 7.885, 5.342], [6.791, 5.822, 5.743], [8.373, 9.859, 10.147], [0.037, 2.566, 6.558], [5.919, 6.162, 11.607], [3.437, 4.273, 7.977], [8.148, 5.022, 12.578], [1.665, 0.792, 5.59], [3.554, 8.793, 10.953], [6.775, 1.53, 9.908], [1.586, 2.216, 6.352], [7.534, 4.981, 9.954], [9.195, 9.894, 12.757], [2.336, 8.826, 7.088], [8.036, 0.718, 9.319], [1.714, 3.545, 9.752], [7.77, 0.373, 6.191], [4.191, 5.452, 5.718], [6.129, 3.585, 11.515], [1.474, 7.513, 7.565], [5.301, 1.217, 11.94], [8.383, 5.905, 6.012], [7.542, 0.557, 7.786], [5.347, 9.317, 7.538], [9.937, 8.491, 5.802], [5.214, 8.133, 8.653], [2.143, 9.734, 5.727], [1.006, 5.775, 11.202], [4.872, 8.514, 11.863], [3.848, 8.198, 9.48], [9.572, 2.112, 11.26], [5.153, 6.782, 7.738], [8.458, 3.424, 7.877], [2.824, 1.67, 12.431], [2.932, 2.97, 8.792], [3.344, 10.362, 10.732], [5.375, 6.476, 6.14], [7.598, 8.125, 11.964], [8.534, 5.994, 7.637], [2.208, 8.106, 11.513], [9.028, 3.075, 6.379], [3.35, 10.772, 18.604], [10.085, 4.957, 9.167], [8.937, 9.77, 5.892], [10.117, 8.088, 10.96], [9.098, 7.178, 5.265], [3.725, 9.862, 5.286], [1.899, 6.135, 6.785], [9.374, 1.618, 9.73], [8.52, 4.809, 8.747], [6.186, 7.719, 11.329], [2.922, 4.879, 6.546], [5.168, 9.394, 5.91], [10.449, 7.977, 7.256], [8.861, 8.986, 11.44], [0.84, 8.941, 5.023], [6.387, 8.044, 9.734], [10.071, 3.649, 11.336], [1.351, 3.44, 13.55], [1.401, 1.923, 13.11], [6.382, 10.398, 5.477], [2.355, 1.893, 7.738], [1.027, 7.337, 10.71], [3.879, 2.265, 9.907], [6.57, 2.061, 11.417], [8.192, 1.866, 5.682], [3.834, 1.302, 11.238], [2.261, 3.598, 5.754], [1.442, 7.271, 9.151], [8.988, 4.465, 5.527], [0.554, 4.482, 10.328], [6.987, 4.951, 11.504], [3.507, 3.194, 24.157], [6.169, 7.404, 18.894], [2.218, 4.948, 24.527], [4.676, 7.104, 20.465], [0.842, 4.946, 23.057], [10.22, 10.197, 22.76], [7.499, 6.69, 22.566], [7.494, 10.192, 22.566], [7.745, 3.955, 16.462], [3.504, 10.194, 24.157], [8.611, 8.344, 20.332], [4.973, 6.696, 22.759], [4.658, 8.445, 24.578], [6.061, 5.416, 20.719], [2.246, 10.195, 22.574], [5.342, 4.705, 18.412], [0.995, 0.893, 14.39], [1.043, 5.393, 18.77], [10.023, 6.353, 19.633], [7.464, 8.443, 24.518], [6.373, 1.412, 20.973], [8.919, 2.995, 18.509], [0.841, 8.448, 23.058], [6.069, 8.482, 21.047], [2.213, 1.445, 24.528], [2.358, 10.234, 20.502], [0.934, 8.691, 20.966], [3.51, 6.694, 24.155], [7.699, 5.222, 18.543], [6.093, 4.946, 23.052], [8.761, 9.988, 18.14], [9.904, 8.447, 24.582], [4.66, 4.945, 24.579], [2.216, 8.448, 24.53], [6.898, 0.595, 14.163], [1.621, 4.894, 20.642], [8.752, 10.194, 24.149], [2.249, 6.698, 22.573], [10.222, 3.197, 22.761], [4.968, 10.197, 22.762], [1.062, 3.111, 18.889], [8.754, 3.196, 24.15], [4.987, 1.403, 19.29], [2.818, 9.001, 17.831], [4.656, 1.446, 24.581], [2.406, 3.038, 20.433], [7.462, 1.448, 24.514], [9.902, 1.446, 24.578], [-0.045, 1.454, 18.859], [9.955, 4.903, 17.327], [7.465, 4.948, 24.527], [3.651, 1.331, 20.863], [6.085, 1.447, 23.049], [7.496, 3.204, 22.566], [7.432, 10.026, 20.374], [-0.275, 6.698, 22.766], [9.907, 4.944, 24.58], [1.037, 1.401, 20.755], [0.839, 1.446, 23.056], [8.754, 6.694, 24.152], [8.889, 1.145, 20.211], [2.257, 4.754, 17.112], [6.088, 8.446, 23.048], [3.43, 8.578, 19.883], [-0.128, 8.322, 19.302], [3.926, 3.317, 19.171], [0.975, 10.064, 18.82], [2.248, 3.193, 22.575], [8.034, 6.283, 20.424], [4.97, 3.197, 22.761], [7.813, 2.877, 20.415], [8.74, 4.566, 20.92], [8.606, 4.291, 17.664], [2.881, 4.336, 15.405], [3.941, 5.952, 19.057], [9.94, 4.866, 13.851], [8.122, 1.883, 12.042], [8.299, 1.495, 15.929], [8.968, 9.449, 15.636], [5.53, 1.382, 16.972], [1.522, 7.416, 18.263], [0.464, 1.295, 16.785], [2.167, 10.033, 16.141], [7.018, 8.55, 16.801], [8.8, 0.669, 14.335], [1.22, 5.435, 14.924], [9.337, 7.729, 17.423], [5.879, 7.606, 17.399], [0.236, 1.37, 12.088], [8.555, 8.942, 17.026], [6.371, 3.013, 19.02], [4.587, 8.386, 17.124], [9.445, 3.098, 14.186], [-0.495, 6.606, 13.544], [4.808, 3.902, 16.588], [1.639, 0.943, 15.887], [6.129, 10.302, 19.011], [6.126, 2.438, 15.625], [2.71, 2.009, 15.788], [3.991, 3.942, 14.041], [5.812, 6.251, 16.757], [6.632, 3.291, 14.171]]}, "run_times": ["melt and quench of 2 cells with the learned potential PET-MAD, 64 runs (174 atoms): 2,369 to 5,615 s each on 4 vCPUs (AMD EPYC, Intel Xeon).", "r²SCAN relaxation, 128 runs (174 atoms): 483 to 8,116 s each on 16 vCPUs (AMD EPYC, Intel Xeon).", "HSE06 single point, 4 runs (174 atoms): 619 to 844 s each on 16 vCPUs (AMD EPYC)."]}